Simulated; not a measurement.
{"material": "amorphous Ti₆₄Si₃₆ oxide", "family": "optical oxide films and glasses", "design": {"base": "Ti", "second": "Si", "second_percent": 36, "third": null, "third_percent": 0, "fourth": null, "fourth_percent": 0}, "nominal_atomic_percent": {"O": 66.67, "Si": 12.0, "Ti": 21.33}, "method": "One cell of this glass, which learned potentials quenched from the melt and DFT then relaxed. One cell's values scatter about the glass's. Springs kept the hot anions from pairing. So fast a quench leaves more disorder than a real glass has, and the composition may really crystallise or unmix. VASP then calculated the cells in r²SCAN+rVV10 at one k-point, without spin. A cell counts as relaxed if no force is over 0.15 eV/Å. A learned potential proposes how the ions follow a strain or a field, and directions in which it slides are pinned. That can leave one cell's modulus a fifth too high. The moduli are Voigt's averages, an upper bound. Neighbours are counted within 1.32 times the cation's usual distance to its three nearest anions, and their means are over the cations. The mean bond length averages each kind of bond's median. The formation energy is from the elements' crystals and molecules, whose runs had their own cutoff and k-meshes, with no correction. The electrons' responses are plain r²SCAN's. The spectrum is of independent electrons on a finer mesh, with the empty bands raised by HSE06's shift. Tauc's line is fitted where α is 30,000 to 200,000 per cm, and no gap is given where it ends well below the cells' lowest transitions. The index is at 633 nm, from ε∞ in a finite field, with that spectrum's dispersion.", "check_against_measurements": {"summary": "Against measurements on dense films and bulk glasses of oxides and oxynitrides, this method's mean error, and its root-mean-square error in a change, were: density 1% low and 5% (45 cases); Young's modulus 18% low and 21% (29 cases); index 1% high and 3% (34 cases); dielectric constant κ 3% low and 37% (76 cases); Tauc gap 13% low and 23% (31 cases, and 1 with no value). Over amorphous materials of all sorts, they were 1% high and 2% for 50 bond lengths, and 1% high and 13% for 53 coordination numbers. No formation energy or thermal conductivity was compared.", "properties": {"density": {"bar": "met", "least_change_taken_as_resolved": "12%"}, "Young's modulus": {"bar": "missed, with an error in a change of 21% (23% among films), against a bar of 11% and 64% for predicting no change", "least_change_taken_as_resolved": "26%"}, "refractive index": {"bar": "missed, with an error in a change of 4.1% among films, against a bar of 3.5% and 19% for predicting no change", "least_change_taken_as_resolved": "7%"}, "dielectric constant κ": {"bar": "missed, with an error in a change of 37% (45% among films), against a bar of 15% and 90% for predicting no change", "least_change_taken_as_resolved": "57%"}, "Tauc gap": {"bar": "missed, with an error in a change of 23%, against a bar of 9% and 39% for predicting no change", "least_change_taken_as_resolved": "26%"}, "mean bond length": {"bar": "missed, with an error in a change of 2.7% among films, against a bar of 2% and 22% for predicting no change", "least_change_taken_as_resolved": "4%"}, "mean coordination number": {"bar": "missed, with an error in a change of 13% (15% among films), against a bar of 10% and 69% for predicting no change", "least_change_taken_as_resolved": "17%"}}}, "atoms_in_the_cell": {"O": 68, "Si": 12, "Ti": 22}, "density_g_per_cm3": 3.214, "youngs_modulus_gpa": 91.429, "mean_coordination": 4.882, "mean_bond_length_angstrom": 1.83, "formation_energy_ev_per_atom": -3.149, "static_dielectric_constant": 12.736, "refractive_index": 2.012, "tauc_gap_ev": 4.242, "bulk_modulus_gpa": 69.162, "shear_modulus_gpa": 35.723, "electronic_dielectric_constant": 3.865, "hse06_gap_between_levels_at_gamma_ev": 4.248, "failures": [], "structure_from_the_learned_potential": {"cubic_cell_side_angstrom": 10.874, "positions_angstrom": {"O": [[3.51, 2.467, 7.319], [8.496, 6.472, 1.396], [8.965, 10.54, 7.812], [10.73, 9.799, 10.769], [6.799, 1.917, 2.64], [9.499, 9.093, 5.709], [1.358, 1.06, 3.227], [3.931, 7.071, 8.838], [7.49, 1.22, 6.537], [10.2, 5.49, 5.668], [1.358, 6.254, 8.509], [1.475, 2.773, 9.219], [5.043, 3.81, 2.732], [10.451, 4.958, 0.325], [3.791, 1.629, 9.749], [2.199, 0.053, 5.554], [7.366, 8.289, 3.834], [9.323, 7.967, 8.194], [8.358, 5.578, 9.765], [3.71, 10.04, 3.307], [1.94, 8.772, 9.534], [4.841, 4.191, 5.727], [5.669, 2.524, 0.386], [0.7, 5.86, 2.642], [8.991, 2.463, 8.894], [9.611, 7.444, 3.574], [6.372, 1.241, 8.946], [4.666, 6.654, 6.37], [0.855, 3.326, 2.031], [6.581, 7.372, 7.811], [7.397, 9.448, 9.373], [6.022, 6.351, 2.585], [0.007, 1.065, 6.654], [8.36, 10.438, 0.89], [1.728, 6.967, 6.236], [7.862, 5.143, 7.113], [6.573, 9.601, 6.163], [4.857, 5.67, 10.863], [5.346, 0.575, 4.644], [10.702, 4.573, 8.269], [2.349, 10.311, 0.775], [8.769, 4.892, 3.479], [5.348, 10.801, 0.05], [5.197, 9.844, 8.152], [5.591, 4.929, 8.444], [9.255, 3.241, 6.559], [0.558, 9.465, 7.299], [3.254, 2.479, 4.675], [2.089, 0.467, 8.171], [3.619, 6.074, 4.004], [3.288, 8.721, 6.725], [2.06, 4.284, 6.182], [7.825, 10.744, 4.034], [3.191, 4.551, 9.045], [4.815, 8.447, 4.808], [2.015, 4.982, 0.403], [4.034, 8.299, 1.057], [6.86, 5.686, 4.889], [6.719, 7.797, 0.064], [8.229, 3.859, 1.096], [1.774, 8.18, 3.903], [7.55, 3.118, 4.631], [4.169, 1.298, 2.181], [10.511, 1.1, 1.221], [5.982, 9.575, 2.115], [10.218, 9.638, 2.561], [9.743, 2.244, 3.319], [1.108, 7.963, 1.093]], "Si": [[2.698, 1.896, 8.613], [0.807, 4.813, 1.441], [1.374, 9.208, 0.083], [0.24, 1.921, 2.475], [8.83, 5.214, 0.431], [4.386, 5.572, 9.318], [5.348, 2.39, 1.981], [9.804, 9.236, 7.298], [1.255, 0.041, 6.867], [9.962, 10.466, 1.148], [5.314, 1.401, 10.142], [3.403, 3.378, 5.998]], "Ti": [[3.999, 10.192, 1.542], [8.982, 4.181, 8.334], [5.948, 5.518, 6.769], [5.857, 9.664, 4.028], [5.209, 8.536, 6.842], [6.788, 10.637, 7.867], [3.053, 7.568, 5.045], [2.383, 7.77, 8.122], [8.273, 3.156, 2.813], [1.468, 4.588, 9.562], [0.496, 7.665, 2.762], [8.959, 9.215, 4.029], [6.974, 1.312, 4.749], [2.948, 0.798, 4.056], [7.739, 7.608, 9.104], [5.281, 7.072, 1.015], [0.8, 5.458, 6.724], [7.942, 6.563, 3.157], [6.826, 9.687, 0.387], [9.24, 1.533, 7.325], [8.594, 4.602, 5.442], [5.147, 5.184, 3.91]]}}, "structure_relaxed_by_dft": {"cubic_cell_side_angstrom": 10.858, "positions_angstrom": {"O": [[3.498, 2.462, 7.296], [8.481, 6.481, 1.408], [8.965, 10.521, 7.813], [10.695, 9.776, 10.747], [6.778, 1.911, 2.638], [9.483, 9.089, 5.703], [1.359, 1.036, 3.212], [3.937, 7.056, 8.836], [7.5, 1.213, 6.533], [10.174, 5.522, 5.686], [1.373, 6.243, 8.502], [1.451, 2.768, 9.179], [5.025, 3.81, 2.724], [10.433, 4.959, 0.351], [3.779, 1.646, 9.734], [2.219, 0.026, 5.533], [7.344, 8.296, 3.828], [9.32, 7.931, 8.168], [8.35, 5.577, 9.76], [3.732, 10.008, 3.298], [1.937, 8.759, 9.525], [4.825, 4.195, 5.713], [5.665, 2.525, 0.379], [0.713, 5.843, 2.665], [8.988, 2.463, 8.879], [9.59, 7.435, 3.59], [6.363, 1.242, 8.915], [4.645, 6.649, 6.372], [0.866, 3.313, 2.027], [6.591, 7.349, 7.795], [7.406, 9.415, 9.364], [6.019, 6.351, 2.586], [0.029, 1.053, 6.625], [8.324, 10.441, 0.883], [1.743, 6.971, 6.236], [7.836, 5.105, 7.101], [6.577, 9.6, 6.183], [4.86, 5.636, 0.001], [5.317, 0.58, 4.657], [10.679, 4.589, 8.259], [2.33, 10.296, 0.781], [8.754, 4.88, 3.478], [5.322, 10.788, 0.035], [5.208, 9.795, 8.179], [5.595, 4.918, 8.431], [9.268, 3.225, 6.525], [0.572, 9.434, 7.284], [3.242, 2.48, 4.651], [2.1, 0.449, 8.156], [3.617, 6.084, 3.993], [3.293, 8.726, 6.723], [2.054, 4.291, 6.171], [7.79, 10.738, 4.025], [3.191, 4.533, 9.028], [4.822, 8.437, 4.811], [2.024, 4.983, 0.403], [4.028, 8.287, 1.03], [6.847, 5.702, 4.883], [6.698, 7.777, 0.057], [8.193, 3.866, 1.104], [1.763, 8.186, 3.905], [7.512, 3.125, 4.628], [4.159, 1.29, 2.177], [10.488, 1.107, 1.21], [5.969, 9.557, 2.094], [10.174, 9.632, 2.551], [9.73, 2.244, 3.328], [1.098, 7.945, 1.1]], "Si": [[2.686, 1.89, 8.592], [0.82, 4.806, 1.452], [1.356, 9.189, 0.086], [0.24, 1.914, 2.475], [8.812, 5.219, 0.449], [4.387, 5.553, 9.312], [5.331, 2.388, 1.972], [9.801, 9.215, 7.289], [1.274, 0.022, 6.846], [9.928, 10.458, 1.137], [5.304, 1.407, 10.114], [3.392, 3.375, 5.976]], "Ti": [[3.988, 10.165, 1.518], [8.967, 4.178, 8.329], [5.934, 5.506, 6.753], [5.828, 9.666, 3.99], [5.205, 8.526, 6.852], [6.805, 10.606, 7.855], [3.062, 7.573, 5.038], [2.393, 7.764, 8.118], [8.25, 3.146, 2.81], [1.467, 4.578, 9.548], [0.492, 7.645, 2.773], [8.933, 9.216, 4.024], [6.949, 1.318, 4.759], [2.957, 0.79, 4.039], [7.746, 7.572, 9.09], [5.276, 7.05, 1.012], [0.805, 5.471, 6.719], [7.933, 6.564, 3.178], [6.807, 9.67, 0.355], [9.256, 1.534, 7.31], [8.594, 4.595, 5.435], [5.144, 5.192, 3.894]]}}, "run_times": ["melt and quench on the learned potential PET-MAD-S 1.6 (with VASP's single points, to correct its pressure), 6 runs (99 to 102 atoms): 3,462 to 10,474 s each on 4 vCPUs (AMD EPYC, Intel Xeon).", "r²SCAN+rVV10 relaxation in VASP, 6 runs (99 to 102 atoms): 410 to 3,912 s each on 16 vCPUs (AMD EPYC, Intel Xeon).", "r²SCAN response to a field in VASP, 4 runs (99 to 102 atoms): 877 to 2,143 s each on 16 vCPUs (AMD EPYC, Intel Xeon).", "r²SCAN+rVV10 force constants in VASP, 4 runs (99 to 102 atoms): 906 to 2,073 s each on 16 vCPUs (AMD EPYC).", "r²SCAN+rVV10 elastic constants in VASP, 6 runs (99 to 102 atoms): 883 to 2,873 s each on 16 vCPUs (AMD EPYC, Intel Xeon).", "HSE06 levels in VASP, 4 runs (99 to 102 atoms): 209 to 266 s each on 16 vCPUs (AMD EPYC, Intel Xeon).", "r²SCAN optical spectrum in VASP, 4 runs (99 to 102 atoms): 674 to 1,056 s each on 16 vCPUs (AMD EPYC)."]}